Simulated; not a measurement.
{"formula": "InSn2Te4", "space_group": "I-42d", "property": "Mössbauer parameters", "of": {"nucleus": "119Sn"}, "method": {"name": "r²SCAN+rVV10", "program": "dft", "known_error": "In our tests its isomer shifts missed 27 measured ones by 0.12 mm/s on average, and its splittings were typically a quarter off, and too large for tin(II)."}, "notes": ["The parameters are for atoms at rest. Velocities are for the γ ray of 23.87 keV. The splitting has the sign of eQVzz, for the excited level's tabulated quadrupole moment Q of −132 mb (Stone, IAEA, INDC(NDS)-0833, 2021).", "The isomer shift is against CaSnO₃ or SnO₂, from the density at the nucleus by a straight line that is fitted to the measured shifts of 27 sites. How well it ranks similar crystals hasn't been tested.", "Spin–orbit coupling is left out, which can move the gradients at and beside In, Sn and Te. In our tests it moved some heavy elements' by next to nothing, and Bi's in Bi₂Se₃ by over half."], "structure": {"cell": {"a": 10.503, "c": 8.579}, "sites": [["In", "4a", 0, 0, 0], ["Sn", "8d", 0.2652, 0.25, 0.125], ["Te", "16e", 0.0383, 0.2519, 0.8799]], "relaxed_in": "r²SCAN+rVV10", "starting_structure": "a calculated one from the Alexandria database"}, "values": {"sites": {"Sn": {"isomer_shift_mm_per_s": 3.06, "quadrupole_splitting_mm_per_s": -0.17, "Vzz_1e21_V_per_m2": 2.05, "asymmetry": 0.35, "Vzz_axis": "at right angles to c"}}}, "ground_state": {"method": "r²SCAN+rVV10", "program": "dft", "energy_above_hull_meV_per_atom": 56, "magnetic_order": "none"}, "notes_on_the_results": {"notes": ["By Löwdin's projections, Sn's valence shell holds 1.74 s and 2.06 p electrons, of which the p orbital along the axis of Vzz holds 0.68 electrons, and the two across it 0.69 each on average. These counts move charge from anions to cations, so they compare only between sites with like neighbours, and to about 0.03 electron. In our tests an imbalance of under 0.2 electron followed the gradient poorly. In a few test crystals an s electron was worth about +3.6 mm/s of shift, and a p electron −0.4."]}, "run_times": {"this_property": ["r²SCAN+rVV10 single point with electric field gradients, 2 runs (14 atoms): 20 s (192 k-points) and 30 s (432 k-points) on 16 vCPUs (AMD EPYC).", "r²SCAN+rVV10 single point (14 atoms, 192 k-points): 32 s on 16 vCPUs (AMD EPYC).", "Together these used 22 vCPU-minutes."]}}